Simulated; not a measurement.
{"formula": "Rb3KF4", "space_group": "Pm-3m", "property": "spin–orbit splittings at the band edges", "method": {"name": "r²SCAN with spin–orbit coupling", "program": "dft", "known_error": "In our tests on 11 semiconductors with no atom heavier than tellurium, r²SCAN's split-off energies were typically 5% under the measured ones (in Carrier and Wei, arXiv:cond-mat/0403409), while its gaps are usually too narrow, and its spin splittings have had only one test against measurement (Sakano et al., arXiv:1205.3005)."}, "notes": ["The bands, and so the gap, were made self-consistent with spin–orbit coupling, with no atom moved.", "The crystal has an inversion, which with time reversal keeps every level twofold, so no band's spins are split.", "The remaining notes are on the crystal's structure and ground state.", "The gap of a halide in r²SCAN is typically 25 to 35% too narrow, by our tests."], "values": {"r²SCAN_gap_without_the_coupling_eV": 6.37, "r²SCAN_gap_with_the_coupling_eV": 6.36, "valence_top_at": "Γ", "conduction_bottom_at": "Γ", "valence_spin_splitting_meV": 0, "valence_spin_splitting_coefficient_α_eV_Å": 0, "conduction_spin_splitting_meV": 0, "conduction_spin_splitting_coefficient_α_eV_Å": 0}, "structure": {"cell": {"a": 5.569}, "sites": [["Rb", "3c", 0, 0.5, 0.5], ["K", "1a", 0, 0, 0], ["F", "1b", 0.5, 0.5, 0.5], ["F", "3d", 0.5, 0, 0]], "relaxed_in": "r²SCAN", "starting_structure": "a calculated one from the Alexandria database"}, "ground_state": {"method": "r²SCAN", "program": "dft", "energy_above_hull_meV_per_atom": 11, "magnetic_order": "none"}, "notes_on_the_results": {"notes": ["Without the coupling, the valence edge at Γ is a threefold level. With it, the second pair of levels there lies under 1 meV lower than the first, and the third 12 meV lower. The closest fit to one threefold level has a split-off energy of 12 meV. That doesn't count as a value, since without the coupling another level lies only 67 meV beyond it, and may be among those pairs.", "Without the coupling, the conduction edge isn't a threefold level that lies clear of the other bands, so it gets no split-off energy."]}, "run_times": {"this_property": ["r²SCAN+SOC single point with band energies (8 atoms, 54 k-points, with a search for the band edges over many further k-points): 6 s on 16 vCPUs (Intel Xeon)."]}}